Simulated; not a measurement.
{"formula": "CaV4O8", "space_group": "C2/m", "property": "effective masses", "method": {"name": "r²SCAN+U without spin–orbit coupling or phonons, as the bare bands' conductivity masses, averaged over each edge's carriers at 300 K", "program": "The DFT code and BoltzTraP2 26.3.1"}, "notes": ["A carrier's mass is the harmonic mean over directions.", "The distance to the next band is the least at one k-point, among the states within 0.1 eV of the edge.", "A density-of-states mass is that of one band with both spins which would hold as many carriers.", "The moments are held in their order, which a real crystal may have lost at 300 K. Another order, even of nearly the same energy, can halve or double a heavy mass.", "Values are capped at 50 mₑ. A heavier mass is only rough, and the interpolation's noise can make it far too light.", "These masses can depend strongly on the U, and with the same U two codes differed by a quarter in one of our tests. Real carriers in such a crystal may hop as small polarons, which are left out.", "Coordinates of k are in the reciprocal axes of the conventional cell.", "The remaining notes are on the crystal's structure and ground state.", "In our tests on oxides, the gap in r²SCAN with a U missed measured ones by 0.5 eV on average, and was about as often too wide as too narrow.", "r²SCAN+U can choose the wrong magnetic order, or give one to a crystal that really has none."], "caution": "Some of these results are doubtful; see the notes after them.", "values": {"electron_mass_mₑ": 3.5, "electron_masses_by_direction_mₑ": {"along a": 2.1, "along b": 2.8, "normal to the ab plane": "over 50"}, "electron_density_of_states_mass_mₑ": 5.3, "effective_density_of_conduction_states_at_300_K_per_cm3": 3.1e+20, "conduction_bottom_at": "near k = (0, 0.43, 0)", "distance_to_the_next_conduction_band_of_its_spin_eV": 0.16, "distance_to_the_conduction_bottom_of_the_other_spin_eV": 0.73, "hole_mass_mₑ": 2.2, "hole_masses_by_direction_mₑ": {"along a": 0.99, "along b": 3.2, "normal to the ab plane": 19}, "hole_density_of_states_mass_mₑ": 2.0, "effective_density_of_valence_states_at_300_K_per_cm3": 7.1e+19, "valence_top_at": "zone-boundary point k = (1, 0, −1)", "distance_to_the_next_valence_band_of_its_spin_eV": 0.23, "distance_to_the_valence_top_of_the_other_spin_eV": 2.43}, "structure": {"cell": {"a": 10.045, "b": 5.923, "c": 7.488, "beta": 132.26}, "sites": [["Ca", "2a", 0, 0, 0], ["V", "4h", 0, 0.2411, 0.5], ["V", "4i", 0.2814, 0, 0.5439], ["O", "4i", 0.0074, 0, 0.326], ["O", "4i", 0.512, 0, 0.6908], ["O", "8j", 0.2341, 0.2408, 0.313]], "relaxed_in": "r²SCAN+U (U = 1 eV on V)", "starting_structure": "a calculated one from the Alexandria database"}, "ground_state": {"method": "r²SCAN+U", "program": "dft", "energy_above_hull_meV_per_atom": 90, "magnetic_order": "ferromagnetic", "kind_of_order_is_decided_in_this_method": false}, "notes_on_the_results": {"notes": ["Electrons, whose edge lies at a point near k = (0, 0.43, 0): 2.09 mₑ along a, 2.77 along b and 91 normal to the ab plane, with a harmonic mean of 3.52. Their density-of-states mass, that of one band with both spins which would hold as many carriers as all their valleys do, is 5.30 mₑ. At the edge's own wavevector, the next band of its spin lies 0.40 eV higher. Among the states within 0.1 eV of the edge, that vertical distance falls to about 0.16 eV. The other spin's edge lies about 0.73 eV higher.", "HSE06 puts the conduction bottom at zone-boundary point k = (1, 0, −1), so the electrons' masses may differ from these.", "The gap of these bands, 0.50 eV, is well under HSE06's, 1.80, but HSE06 can overstate the gaps of such compounds, so either may be the nearer.", "The real crystal may be a metal, without these band edges.", "The remaining notes are on the crystal's structure and ground state.", "The magnetic order is undecided, since the lowest states are too close to rank with confidence."], "on_the_method": {"known_error": "We have no test on magnets or on bands as narrow as its electrons', whose masses depend strongly on the functional and the U, and whose real carriers often hop as small polarons."}}, "run_times": {"this_property": ["r²SCAN+U single point with band energies, 6 runs (13 atoms, 240 k-points, spin-polarised): from 12 s (bands at 1 k-point) to 44 s (bands at 320 k-points) on 16 vCPUs (AMD EPYC), summing to 2.9 min.", "BoltzTraP2, band interpolation and Boltzmann transport (13 atoms, 8 bands, 608 irreducible k-points): 12 s on 4 vCPUs (Intel Xeon).", "Together these used 47 vCPU-minutes."]}}